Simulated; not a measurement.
{"formula": "Y14Ge4O29F5", "space_group": "P1", "property": "band gap", "method": {"name": "HSE06, without phonons or spin–orbit coupling", "program": "dft", "known_error": "We have no test on such magnets, and in our tests on 44 magnetic insulators of 3d metals HSE06 missed the measured gap by 0.7 eV on average."}, "notes": ["The least direct gap is taken within one spin.", "Coordinates of k are in the reciprocal axes of the conventional cell.", "The remaining notes are on the crystal's structure and ground state.", "r²SCAN can choose the wrong magnetic order, or give one to a crystal that really has none."], "caution": "The crystal's structure or ground state is in some doubt; see the notes after the results.", "structure": {"cell": {"a": 5.582, "b": 10.894, "c": 12.131, "alpha": 90.26, "beta": 90.02, "gamma": 79.62}, "sites": [["Y", "1a", 0, 0, 0], ["Y", "1a", -0.0027, 1.0003, 0.2879], ["Y", "1a", 0.0532, 0.3313, 0.6508], ["Y", "1a", 0.1106, 0.6576, 0.9954], ["Y", "1a", 0.1084, 0.6595, 0.2857], ["Y", "1a", 0.1922, 0.0091, 0.6437], ["Y", "1a", 0.4263, 0.1563, 0.1447], ["Y", "1a", 0.5072, 0.504, 0.7906], ["Y", "1a", 0.4919, 0.5045, 0.5011], ["Y", "1a", 0.5516, 0.8293, 0.1422], ["Y", "1a", 0.6173, 0.161, 0.7875], ["Y", "1a", 0.6151, 0.162, 0.5011], ["Y", "1a", 0.6868, 0.505, 0.1425], ["Y", "1a", 0.9091, 0.6593, 0.6434], ["Ge", "1a", 0.0529, 0.3325, 0.3679], ["Ge", "1a", 0.0631, 0.33, 0.9236], ["Ge", "1a", 0.5502, 0.8318, 0.4204], ["Ge", "1a", 0.554, 0.8324, 0.8643], ["O", "1a", 0.1209, 0.1947, 0.0047], ["O", "1a", 0.1247, 0.195, 0.2885], ["O", "1a", 0.1245, 0.6238, 0.805], ["O", "1a", 0.2444, 0.9916, 0.1444], ["O", "1a", 0.2427, 0.5019, 0.6518], ["O", "1a", 0.3019, 0.3318, 0.8269], ["O", "1a", 0.2886, 0.3386, 0.4663], ["O", "1a", 0.3157, 0.8278, 0.961], ["O", "1a", 0.3103, 0.8278, 0.3248], ["O", "1a", 0.3559, 0.6643, 0.1423], ["O", "1a", 0.3676, 0.174, 0.6441], ["O", "1a", 0.4745, 0.5206, 0.3144], ["O", "1a", 0.4892, 0.9695, 0.7859], ["O", "1a", 0.487, 0.9682, 0.501], ["O", "1a", 0.6157, 0.7001, 0.78], ["O", "1a", 0.6157, 0.696, 0.5001], ["O", "1a", 0.6433, 0.1473, 0.3139], ["O", "1a", 0.6393, 0.141, 0.9742], ["O", "1a", 0.7406, 0.4888, 0.6432], ["O", "1a", 0.7483, 0.9937, 0.1438], ["O", "1a", 0.7979, 0.8314, 0.9593], ["O", "1a", 0.791, 0.8327, 0.3244], ["O", "1a", 0.8218, 0.3288, 0.8269], ["O", "1a", 0.8083, 0.3301, 0.4608], ["O", "1a", 0.8639, 0.1656, 0.6436], ["O", "1a", 0.8632, 0.6701, 0.1407], ["O", "1a", 0.9929, 0.4634, 0.0064], ["O", "1a", 1.1033, 0.8189, 0.6452], ["O", "1a", 0.9901, 0.464, 0.2821], ["F", "1a", 0.1191, 0.6289, 0.4698], ["F", "1a", 0.4876, 0.5319, 0.9705], ["F", "1a", 0.5333, 0.337, 0.1339], ["F", "1a", 0.9781, 0.0201, 0.4736], ["F", "1a", 0.9855, 0.0272, 0.8162]], "relaxed_in": "r²SCAN", "starting_structure": "a calculated one from the Materials Project"}, "values": {"band_gap_eV": 2.09, "gap_type": "indirect", "valence_top_at": "Γ", "conduction_bottom_at": "zone-boundary point k = (0.5, 0, 0)", "least_direct_gap_eV": 2.23, "least_direct_gap_at": "zone-boundary point k = (0.5, 0, 0)", "sizes_of_the_largest_moments_within_atomic_spheres_μB": {"O": 0.83}}, "ground_state": {"method": "r²SCAN", "program": "dft", "energy_above_hull_meV_per_atom": 108, "band_gap_eV": 0.67, "magnetic_order": "ferromagnetic", "kind_of_order_is_decided_in_this_method": false}, "notes_on_the_results": {"notes": ["Both edges belong to the minority spin.", "The remaining notes are on the crystal's structure and ground state.", "The crystal's relaxation moved far from the starting structure.", "Started from a learned potential's guess instead, DFT relaxes the crystal into another form, with space group P1 and 13.96 Å³ per atom, which is 32 meV per atom lower, and which the energy above the hull doesn't count.", "The magnetic order is undecided, since the lowest states are too close to rank with confidence."]}, "run_times": {"this_property": ["HSE06 single point with band energies (52 atoms, 12 k-points, bands at 5 k-points, spin-polarised): 5.5 min on 32 vCPUs (Intel Xeon)."]}}